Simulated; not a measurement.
{"formula": "RbBr", "space_group": "Fm-3m", "property": "the elastic constants, and the bulk, shear and Young's moduli", "method": {"name": "small strains, starting from the crystal as relaxed in PBE", "program": "our DFT code", "run_in": "PBE", "as_run": ["Our DFT code strained the relaxed crystal, in PBE."], "in_general": "The cell is strained slightly along each independent direction, its atoms are relaxed, and the elastic constants are read from the stresses, in the ground state's own method and magnetic order. The moduli are Hill's means for a dense polycrystal at 0 K. They say how a perfect crystal gives at first, and nothing of when it yields or breaks. Our DFT code, VASP or ABINIT gives the forces and stresses, and our own scripts fit the constants to them. Outside our DFT code they also relax the atoms, and they correct VASP's stress for its cutoff."}, "notes": ["Our DFT code strained the relaxed crystal, in PBE."], "structure": {"cell": {"a": 7.018}, "sites": [["Rb", "4a", 0, 0, 0], ["Br", "4b", 0.5, 0.5, 0.5]], "relaxed_in": "PBE", "starting_structure": "a measured one from the Crystallography Open Database"}, "values": {"bulk_modulus_in_GPa": 12, "shear_modulus_in_GPa": 6, "Young's_modulus_in_GPa": 16}, "notes_on_the_results": {"notes": ["Elastic constants in GPa (atoms relaxed under strains of about 1%): C₁₁ = 27.1, C₁₂ = 4.3, C₄₄ = 4.2.", "A polycrystal, by Hill's mean: bulk modulus 11.9 GPa, shear modulus 6.3 GPa, Young's modulus 16.1 GPa, Poisson's ratio 0.27."]}, "run_times": {"this_calculation": ["Our DFT code, PBE relaxation in a fixed cell for the elastic constants, 2 runs (2 atoms, 6×6×6 k-mesh, 1 step): 2 s each on 4 vCPUs (Intel Xeon)."]}}